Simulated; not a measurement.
{"formula": "TiO2", "space_group": "I4_1/amd", "property": "a dopant's or impurity's charge states, levels and formation energy", "of": {"defect": "interstitial Ar"}, "series": ["Guests between the atoms in TiO2 (I4_1/amd)", "Ar between the atoms in different crystals"], "results": {"r²SCAN": {"method": {"name": "r²SCAN supercell at one k-point, searched from several starting structures in PBEsol, corrected for its size, and set against HSE06's band edges, with the energies of the states that are stable or nearly so from a larger supercell of 144 atoms", "program": "VASP 6.6.1 for the supercells and the alignment of the band edges, and our DFT code for the host's permittivities, gap in HSE06 and competing phases, with our own scripts for the search, the relaxations and the size correction", "known_error": "As it's run here, against 10 measured levels of interstitials (all in Si or Ge), this method was 0.08 eV off on average, or 7% of the gap (18% at worst), where guessing mid-gap is 27% off. Any that it didn't find in the gap (2) count as at its edge. That passed our mark. The tests of the method as it's run here weren't blind: the calculation, and our rules for which values count, were refined after results on those cases had been seen, though nothing was fitted to them. Formation energies were checked only for 8 interstitial 3d metals in Si, and were 0.43 eV (16%) from measured ones on average, and mostly too low.", "formation_energies": "They are VASP's, all lowered by 0.21 eV, which is our DFT code's difference from it on single points at a charge of +2, each with its own elements. That is because VASP's PAW files here are lighter. At a charge of 0 the shifted energy still lies about 0.16 eV below our DFT code's."}, "values": {"host_band_gap_in_HSE06_eV": 3.63, "transition_levels": [{"charges": "+2/0", "above_valence_band_eV": 1.95, "below_conduction_band_eV": 1.68}], "formation_energy_with_fermi_level_at_valence_band_top_eV": {"+2": 1.73, "+1": 4.28, "0": 5.64}, "formation_energy_with_fermi_level_in_mid_gap_eV": 5.36, "growth_for_these_energies": {"favours_the_defect": "most", "chemical_potentials_from_elements_at_0_K_eV": {"Ar": 0.0}, "in_equilibrium_with": ["elemental Ar"]}, "further_charges_may_be_stable": true}, "bader_charges": {"method": "Bader's partition of r²SCAN's density in our DFT code, on VASP's structures and spins, in units of e. They are usually much smaller than formal charges.", "by_the_cell's_charge": {"+2": {"guest": -0.01, "nearest_neighbours": [{"element": "Ti", "count": 3, "mean_charge": 2.31, "in_the_perfect_crystal": 2.37}, {"element": "O", "count": 9, "mean_charge": -1.12, "in_the_perfect_crystal": -1.19}]}, "0": {"guest": -0.05, "nearest_neighbours": [{"element": "Ti", "count": 2, "mean_charge": 2.32, "in_the_perfect_crystal": 2.37}, {"element": "O", "count": 5, "mean_charge": -1.18, "in_the_perfect_crystal": -1.19}]}}}, "second_code": {"method": "Our DFT code repeated the stable states in r²SCAN as single points on VASP's structures and spins, with its own PAW files and its own energies of the elements. It then searched each for a lower electronic state, with the spin free and the atoms held. The structures, the band edges, any change in a larger supercell and any hydrogen-like estimate are taken from the first calculation, so those aren't checked.", "levels_above_valence_band": {"(+2/0)": {"VASP_eV": 1.95, "dft_eV": 2.03, "difference_as_percent_of_the_gap": 2.1}}, "formation_energy_from_the_elements_in_mid_gap": {"VASP_eV": 5.58, "dft_eV": 5.36, "difference_as_percent": -3.8}, "search_by_charge": {"+2": "It found no state more than 0.05 eV lower.", "0": "It found no state more than 0.05 eV lower."}}}, "HSE06": {"method": {"name": "HSE06 supercell at one k-point, with the atoms relaxed from where r²SCAN left them after a search in PBEsol, and corrected for its size, with r²SCAN's changes of energy in a larger supercell of 144 atoms", "program": "Our DFT code, after the semilocal runs in VASP 6.6.1, with our own scripts for the search, the relaxations and the size correction", "known_error": "As it's run here, against 9 measured levels of interstitials (all in Si or Ge), this method was 0.13 eV off on average, or 12% of the gap (28% at worst), where guessing mid-gap is 26% off. Any that it didn't find in the gap (2) count as at its edge. That missed our pass mark, since it lacked over a fifth of the levels. It gave no value for 1 more. The tests of the method as it's run here weren't blind: the calculation, and our rules for which values count, were refined after results on those cases had been seen, though nothing was fitted to them."}, "values": {"host_band_gap_eV": 3.67, "stable_charges": [2, 0], "transition_levels": [{"charges": "+2/0", "above_valence_band_eV": 2.21, "below_conduction_band_eV": 1.46}], "further_charges_may_be_stable": true}}, "DD-RSH-CAM": {"method": {"name": "DD-RSH-CAM supercell at one k-point, with the atoms relaxed from where r²SCAN left them after a search in PBEsol, and corrected for its size, with r²SCAN's changes of energy in a larger supercell of 144 atoms", "program": "Our DFT code, after the semilocal runs in VASP 6.6.1, with our own scripts for the search, the relaxations and the size correction", "known_error": "As it's run here, against 9 measured levels of interstitials (all in Si or Ge), this method was 0.23 eV off on average, or 20% of the gap (54% at worst), and mostly too high, where guessing mid-gap is 26% off. Any that it didn't find in the gap (2) count as at its edge. That missed our pass mark, since it lacked over a fifth of the levels. It gave no value for 1 more. The tests of the method as it's run here weren't blind: the calculation, and our rules for which values count, were refined after results on those cases had been seen, though nothing was fitted to them."}, "values": {"host_band_gap_eV": 4.66, "stable_charges": [2, 0], "transition_levels": [{"charges": "+2/0", "above_valence_band_eV": 2.78, "below_conduction_band_eV": 1.88}], "further_charges_may_be_stable": true}}}, "formation_energy_from_the_elements_in_mid_gap": {"about": "The guest comes from its element at 0 K, and any atom that it replaces returns to its own, so no compound limits their chemical potentials. The Fermi level is in the middle of HSE06's gap, and each method has its own lowest charge there. The elements have r²SCAN's structures and magnetic orders in each method, but for weak moments and moves worth under 0.05 eV, and any change that r²SCAN found in a larger supercell is added in each. Unless it's noted otherwise, the r²SCAN and rev-vdW-DF2 values are VASP's, shifted by our DFT code's difference from it on single points in r²SCAN. The HSE06 value comes from the same code and supercells as its levels, with no dispersion forces. The rev-vdW-DF2 value comes from single points in VASP on r²SCAN's structures and spins, at each charge within 0.5 eV of the lowest in r²SCAN. HSE06's and rev-vdW-DF2's formation energies haven't been checked against measurements. The shift of VASP's values is 0.21 eV downwards.", "r²SCAN": {"program": "VASP, shifted towards our DFT code", "charge": 2, "energy_eV": 5.36}, "HSE06": {"program": "our DFT code", "charge": 2, "energy_eV": 5.37, "by_charge_with_fermi_level_at_valence_band_top_eV": {"+2": 1.69, "0": 6.12}}, "rev-vdW-DF2": {"program": "VASP, shifted towards our DFT code", "charge": 2, "energy_eV": 4.94}, "agreement": {"on_the_sign": "they agree", "spread_eV": 0.43, "spread_as_percent_of_the_mean_size": 8}}, "explaining_quantities": {"about": "These are for the first supercell, and the charges that came out stable, except those whose energy is only an estimate. Each functional relaxes from the last one's structure, and stops once it's predicted to gain under 8 meV more (16 in r²SCAN, after its first step), so distances may be a few hundredths of an Å off its own minimum, or still the last one's. One k-point can split bonds that should be equal, by as much as 6% for a soft centre in a narrow gap, and so a splitting of that size doesn't show a real distortion. A guest's move off its site may be false too. Orbitals are Kohn–Sham ones at the supercell's one k-point, which misses the band edges, and count from that functional's own valence-band top with no correction for the cell's charge, so they aren't transition levels. The nearest atoms needn't all be bonded.", "host_band_edges_on_r²SCAN's_structure_with_the_mean_potentials_aligned": {"r²SCAN": {"valence_band_top_eV": 0.0, "conduction_band_bottom_eV": 2.51}, "HSE06": {"valence_band_top_eV": -0.63, "conduction_band_bottom_eV": 3.0}}, "host_static_permittivity_in_r²SCAN_principal_values": [27.2, 58.1, 58.1], "r²SCAN": {"moments_and_shares": "within VASP's atomic spheres", "by_charge": {"+2": {"nearest_atoms_Å": {"Ti": [2.4, 2.43, 2.79], "O": [2.49, 2.51, 2.75, 2.75, 2.81, 2.85, 2.85, 2.89, 2.89]}, "largest_move_of_a_host_atom_Å": 2.26, "the_cell's_moment_μB": 0, "highest_filled_orbital": {"eV": -0.09, "percent_on_the_guest": 0}, "lowest_empty_orbital": {"eV": 2.96, "percent_on_the_guest": 0}}, "0": {"no_atom_moved_in_this_functional": true, "nearest_atoms_Å": {"O": [2.37, 2.41, 2.42, 2.5, 2.72, 2.92, 2.94, 2.96], "Ti": [2.51, 2.56]}, "largest_move_of_a_host_atom_Å": 0.77, "the_cell's_moment_μB": 0, "highest_filled_orbital": {"eV": 0.15, "percent_on_the_guest": 10}, "lowest_empty_orbital": {"eV": 2.98, "percent_on_the_guest": 0}}}}, "HSE06": {"moments_and_shares": "Hirshfeld's and Voronoi's, in our DFT code", "by_charge": {"+2": {"nearest_atoms_Å": {"Ti": [2.41, 2.44, 2.81], "O": [2.48, 2.51, 2.73, 2.74, 2.84, 2.84, 2.85, 2.89, 2.91]}, "largest_move_of_a_host_atom_Å": 2.29, "the_cell's_moment_μB": 0, "highest_filled_orbital": {"eV": -0.06, "percent_on_the_guest": 0}, "lowest_empty_orbital": {"eV": 4.18, "percent_on_the_guest": 0}}, "0": {"nearest_atoms_Å": {"O": [2.37, 2.41, 2.42, 2.5, 2.71, 2.92, 2.95], "Ti": [2.56, 2.62, 2.96]}, "largest_move_of_a_host_atom_Å": 0.73, "the_cell's_moment_μB": 0, "highest_filled_orbital": {"eV": 0.14, "percent_on_the_guest": 9}, "lowest_empty_orbital": {"eV": 4.18, "percent_on_the_guest": 0}}}}, "DD-RSH-CAM": {"moments_and_shares": "Hirshfeld's and Voronoi's, in our DFT code", "by_charge": {"+2": {"nearest_atoms_Å": {"Ti": [2.41, 2.43, 2.8], "O": [2.47, 2.5, 2.72, 2.73, 2.82, 2.83, 2.88, 2.89, 2.9]}, "largest_move_of_a_host_atom_Å": 2.3, "the_cell's_moment_μB": 0, "highest_filled_orbital": {"eV": -0.05, "percent_on_the_guest": 0}, "lowest_empty_orbital": {"eV": 5.15, "percent_on_the_guest": 0}}, "0": {"nearest_atoms_Å": {"O": [2.35, 2.4, 2.4, 2.49, 2.7, 2.92], "Ti": [2.56, 2.62]}, "largest_move_of_a_host_atom_Å": 0.71, "the_cell's_moment_μB": 0, "highest_filled_orbital": {"eV": 0.22, "percent_on_the_guest": 10}, "lowest_empty_orbital": {"eV": 5.16, "percent_on_the_guest": 0}}}}}, "structure": {"host": {"relaxed_in": "r²SCAN", "relaxed_by": "our DFT code", "origin_choice": 2, "cell": {"a": 3.778, "c": 9.58}, "sites": [["Ti", "4a", 0, 0.75, 0.125], ["O", "8e", 0, 0.25, 0.0823]], "starting_structure": "a measured one from the Crystallography Open Database"}, "defect_in_r²SCAN": {"supercell_vectors_Å": [[0.0, 0.0, 9.58], [-7.555, 7.555, 0.0], [-9.444, -1.889, 4.79]], "the_16_nearest_atoms_from_the_guest_by_charge_Å": {"+2": [["Ti", 2.27, 0.78, 0.03], ["Ti", -2.25, 0.91, 0.03], ["O", -2.23, -1.06, -0.35], ["O", 2.24, -1.09, -0.35], ["O", -1.8, 0.85, 1.9], ["O", 1.81, 0.86, 1.89], ["Ti", 0.0, 0.86, 2.66], ["O", 0.01, -2.77, 0.47], ["O", 1.96, 0.82, -1.9], ["O", -1.95, 0.83, -1.91], ["O", 1.15, 2.63, -0.29], ["O", 0.03, -1.02, -2.7], ["O", 0.03, -1.05, 2.91], ["Ti", -1.91, -1.06, -2.3], ["Ti", 1.95, -1.08, -2.34], ["O", -1.76, 2.71, -0.31]], "0": [["O", -0.01, 2.25, 0.76], ["O", 2.35, -0.45, -0.32], ["O", -2.35, -0.44, -0.34], ["O", 0.03, -2.43, 0.58], ["Ti", -1.9, 1.64, 0.17], ["Ti", 1.96, 1.64, 0.16], ["O", 0.02, -0.38, -2.7], ["O", -1.77, 1.5, -1.78], ["O", 1.79, 1.51, -1.78], ["O", 0.03, -0.36, 2.94], ["Ti", -1.93, -0.41, -2.24], ["Ti", 1.94, -0.4, -2.25], ["Ti", -1.95, -2.27, 0.16], ["Ti", 0.02, 1.6, 2.55], ["Ti", 1.99, -2.28, 0.15], ["O", -1.87, 1.36, 2.12]]}}}, "notes": {"on all the methods": ["Where this defect is positive, the Ar atom itself probably stays neutral, and the carriers lie mostly on the host's atoms, so those levels aren't Ar's own. It wasn't tested whether the same distortion would hold them without the Ar, and no barrier to it was calculated.", "Charges from +2 to −2 were calculated, in a supercell of 72 atoms whose images lie 9.6 Å apart. There, at one mean-value k-point, away from Γ, VASP relaxed 56 defect structures with PBEsol, and then, with r²SCAN, the best at each charge that the defect held. A relaxation stops, often at its first step in the second functional, once it is predicted to gain under 4 meV more in the first or 8 meV in the second (16 after its first step), and that gain is counted. One that runs out of steps may have up to 50 meV left. The size correction (after Kumagai and Oba) uses a static permittivity of 27 to 58 by axis. Of the structures in PBEsol, 36 began from random places, at charges of +2, +1 and 0. Where PBEsol left other forms near the best there, the lowest few were relaxed in r²SCAN too. Last, three in PBEsol began from the best structure of a nearby charge. That stage, with its finds carried to nearby charges, lowered the first supercell's own state by 1.62 eV at +2 and 0.12 eV at +1.", "The search didn't go past a charge of +2, at which two O are bonded to each other. Such a state can often take a further hole, so a higher charge may be stable.", "Only its likeliest places and some random ones were calculated, so a lower one may have been missed.", "A guest that takes a host atom's site, and leaves that atom between the others, can count as this defect too, but the search often misses such forms. The values aren't compared with those of the two as separate defects, which may cost less.", "At a charge of +2 it has pushed one O so far that it may have taken that atom's site, and left that atom as the interstitial. The two may then cost less apart.", "Only the nearest neighbours are listed, so longer bonds may be left out.", "Every value leaves out spin–orbit coupling, which in r²SCAN hardly changes the host's gap.", "The host was relaxed with its symmetry kept. On a coarser k-mesh that both codes took, VASP's gap with the supercell's PAW files differs from our DFT code's in HSE06 by −0.082 eV (−2.3%), and in DD-RSH-CAM by −0.095 eV (−2.1%). The conduction-band bottom is set by our DFT code's gap, so depths below it from VASP's cells would change by as much against VASP's own.", "DD-RSH-CAM's share of exact exchange comes from the electronic permittivity in r²SCAN, and wasn't made self-consistent. Fitted to the screening in the random-phase approximation on r²SCAN's bands, its inverse range is 1.39 Å⁻¹.", "The search can still miss a lower structure. In 91 settled defects of a random sample, twelve further random starting structures at each charge that they held lowered the least energy at some Fermi level by over 0.1 eV in 11, in r²SCAN's first supercell. The median of those falls was 0.4 eV (17% of the gap), and the largest 1.9 eV. Counting unstable charges too, 27 of 424 states fell by over 0.1 eV. This record's values include no such further random structures.", "At a charge of +1, the stage with random starts replaced the search's earlier state, for a gain of under 0.5 eV. That earlier state didn't go on to any larger supercell or hybrid, where it could be the lower. ", "To scale any error here, 0.1 eV is 2.8% of this crystal's gap in HSE06. The tests and other runs of ours that the methods' notes cite mostly used earlier builds of the programs."], "on r²SCAN": ["Aligned by the mean electrostatic potential, HSE06's valence-band top lies 0.63 eV below r²SCAN's, and its conduction-band bottom 0.49 eV above r²SCAN's, whose gap is 2.51 eV with the supercell's settings. Unless it is said below, a deep level stays put while those edges move, so its depth changes by that edge's shift.", "With r²SCAN, VASP also relaxed the states that are stable or nearly so in a larger supercell, of 144 atoms whose images lie 12.2 Å apart, and corrected them likewise. That changed their energies by −0.10 eV at +2, −0.09 eV at +1 and −0.11 eV at 0. The results include those changes, while the structures are the first cell's. Any other charge takes the change of the nearest one that was repeated. Counting from the valence-band top, the first cell alone gave (+2/0) at 1.96 eV. A still larger cell might move the formation energy by up to as much again, either way.", "The level (+2/0) takes more than one electron at once (negative U), and there the charge +1 lies 0.59 eV higher.", "At a charge of 0, it has 5 O at 2.37 to 2.72 Å and 2 Ti at 2.51 to 2.56 Å, and one O atom has moved 0.8 Å away from it. At a charge of +2, it has 3 Ti at 2.40 to 2.79 Å and 9 O at 2.49 to 2.89 Å, and one O atom has moved 2.3 Å away from it, and two O have formed a bond of 1.49 Å.", "In such a compound of Ti, HSE06's gap may be too wide as well as too narrow, and the levels' depths err with it. The edges' error also passes into the formation energies of charged states, and of those with a shallow or localised carrier.", "At a charge of +2, some of the holes are in a bond between the host's own O atoms. In r²SCAN the lowest such bond that we found in the perfect crystal, calculated likewise, has its own level (+2/0) 0.58 eV above the valence-band top. To move two of the defect's holes into one far away would cost 2.74 eV at +2.", "The chemical potentials rest on energies at 0 K in r²SCAN, by our DFT code, of the elements, the host and any competing phases, each relaxed within its symmetry and searched for lower magnetic states in small cells. Those phases were picked from lists of known and predicted crystals by earlier calculations and learned potentials' estimates, so one may have been missed. Unmeasured cells that seem to be only the host with a little of the guest weren't counted.", "Between the charges +2 and 0 this Ar's Bader charge changes by only 0.04 e, so the carriers that make that difference probably lie mostly on the host's atoms."], "on HSE06": ["Our DFT code then relaxed the perfect cell and three of the defect's structures in HSE06, on the same lattice. The perfect cell's atoms moved by up to 0.01 Å, which gained 0.06 eV, and the defect's structures were given the same moves beforehand. The valence-band top and the gap of 3.67 eV are HSE06's by our DFT code for the crystal's own cell, whose atoms were relaxed likewise, but on a k-mesh and with its symmetry kept. That widened the gap by 0.04 eV.", "At each structure's end our DFT code searched for a lower electronic state, with the net spin free. The atoms were held in that search, so it can miss a state that is lower only once they have moved. For the states that count it found none more than 0.03 eV lower.", "With r²SCAN, VASP also relaxed the states that are stable or nearly so in a larger supercell, of 144 atoms whose images lie 12.2 Å apart, and corrected them likewise. That changed their energies by −0.10 eV at +2, −0.09 eV at +1 and −0.11 eV at 0. HSE06 wasn't run in that cell, and its energies at those charges are given the same changes. Any other charge takes the change of the nearest one that was repeated.", "As the Fermi level rises through the gap, the defect's charge goes from +2 to 0. (+2/0) lies 2.21 eV above the valence-band top and 1.46 eV below the conduction-band bottom. It takes more than one electron at once (negative U), and there the charge +1 lies 0.69 eV higher. No negative state was found to be stable in the gap.", "Counting from the valence-band top, the study from r²SCAN's energies, in HSE06's gap of 3.63 eV on r²SCAN's structure, has (+2/0) at 1.95 eV.", "At a charge of 0, it has 5 O at 2.37 to 2.71 Å and 2 Ti at 2.56 to 2.62 Å, and one O atom has moved 0.7 Å away from it. At a charge of +2, it has 3 Ti at 2.41 to 2.81 Å and 9 O at 2.48 to 2.91 Å, and one O atom has moved 2.3 Å away from it, and two O have formed a bond of 1.43 Å.", "The defect's own relaxation in HSE06 gained 0.09 eV at +2, 0.06 eV at +1 and 0.06 eV at 0.", "In such a compound of Ti, HSE06's gap may be too wide as well as too narrow, and the levels' depths err with it.", "At a charge of +2, some of the holes are in a bond between the host's own O atoms. In HSE06 the lowest such bond that we found in the perfect crystal, calculated likewise, has its own level (+2/0) 0.83 eV above the valence-band top. To move two of the defect's holes into one far away would cost 2.77 eV at +2."], "on DD-RSH-CAM": ["Our DFT code then relaxed the perfect cell and three of the defect's structures in DD-RSH-CAM, on the same lattice. The perfect cell's atoms moved by up to 0.02 Å, which gained 0.19 eV, and the defect's structures were given the same moves beforehand. The valence-band top and the gap of 4.66 eV are DD-RSH-CAM's by our DFT code for the crystal's own cell, whose atoms were relaxed likewise, but on a k-mesh and with its symmetry kept. That widened the gap by 0.09 eV. DD-RSH-CAM's share of exact exchange falls from 100% at short range to 17% at long range, which is the inverse of the crystal's electronic permittivity, and is half way between at 0.3 Å. Where a band edge is made of d levels whose shell isn't full, DD-RSH-CAM's gap can be far too wide: by 1 to 3 eV in the monoxides from MnO to NiO (Liu et al., 2020, J. Phys.: Condens. Matter 32, 015502). In our tests it is 0.7 eV too wide in TiO₂, whose shell is empty, and in LiCoO₂, whose cobalt has no moment, it is 6.5 eV where HSE06 gives 4.2.", "At each structure's end our DFT code searched for a lower electronic state, with the net spin free. The atoms were held in that search, so it can miss a state that is lower only once they have moved. For the states that count it found none more than 0.03 eV lower.", "With r²SCAN, VASP also relaxed the states that are stable or nearly so in a larger supercell, of 144 atoms whose images lie 12.2 Å apart, and corrected them likewise. That changed their energies by −0.10 eV at +2, −0.09 eV at +1 and −0.11 eV at 0. DD-RSH-CAM wasn't run in that cell, and its energies at those charges are given the same changes. Any other charge takes the change of the nearest one that was repeated.", "As the Fermi level rises through the gap, the defect's charge goes from +2 to 0. (+2/0) lies 2.78 eV above the valence-band top and 1.88 eV below the conduction-band bottom. It takes more than one electron at once (negative U), and there the charge +1 lies 0.41 eV higher. No negative state was found to be stable in the gap.", "Counting from the valence-band top, the study from r²SCAN's energies, in HSE06's gap of 3.6 eV, has (+2/0) at 1.95 eV. That puts (+2/0) 1.68 eV below HSE06's conduction-band bottom.", "At a charge of 0, it has 5 O at 2.35 to 2.70 Å and 2 Ti at 2.56 to 2.62 Å, and one O atom has moved 0.7 Å away from it. At a charge of +2, it has 3 Ti at 2.41 to 2.80 Å and 9 O at 2.47 to 2.90 Å, and one O atom has moved 2.3 Å away from it, and two O have formed a bond of 1.42 Å.", "The defect's own relaxation in DD-RSH-CAM gained 0.18 eV at +2, 0.12 eV at +1 and 0.12 eV at 0.", "The following capture's numbers are only for information, and aren't settled, since one of its two states isn't counted as stable. At a charge of 0 the defect can capture a hole from the valence-band top, which frees 2.37 eV. The atoms then move, by 3.6 amu^½ Å in mass-weighted distance, and give 1.70 eV to phonons, so the emission peaks at 0.67 eV. Of that relaxation, 0.31 eV is the correction for the cell's size, mostly for the ions' polarisation beyond it. The motion and its forces are only those within the cell. By the forces that set off that motion, the phonons' mean energy is 62 meV, and so the Huang–Rhys factor is 27. That makes the band 0.77 eV wide at half its height in the cold, and 0.84 eV at 300 K. The two states' parabolas cross 0.07 eV up, which is the classical barrier to capture without light. Any error in DD-RSH-CAM's gap passes into these energies. This capture is at the level (+1/0), 2.37 eV above the valence-band top and 2.29 eV below the conduction-band bottom. That isn't among the levels above, since the state at a charge of +1 misses being stable by 0.41 eV where it comes nearest. In that state, with one unpaired electron and 83% of the atoms' spin on one O, it has 4 O at 2.19 to 2.49 Å and 2 Ti at 2.60 to 2.63 Å, and one O atom has moved 0.8 Å away from it.", "At a charge of +2, some of the holes are in a bond between the host's own O atoms. In DD-RSH-CAM the lowest such bond that we found in the perfect crystal, calculated likewise, has its own level (+2/0) 1.30 eV above the valence-band top. To move two of the defect's holes into one far away would cost 2.98 eV at +2."]}, "run_times": ["HSE06 single point, with a search for lower states, in our DFT code (72 atoms): 349 s on 8 vCPUs (AMD EPYC).", "HSE06 relaxation, with a search for lower states, in our DFT code (72 atoms): 170 s on 8 vCPUs (AMD EPYC).", "HSE06 band edges of the host in our DFT code (6 atoms): 8 s on 16 vCPUs (AMD EPYC).", "HSE06 relaxation of the host's own cell in our DFT code (6 atoms): 70 s on 8 vCPUs (Intel Xeon).", "HSE06 band edges of the host in our DFT code (6 atoms): 18 s on 8 vCPUs (AMD EPYC).", "HSE06 relaxation, with a search for lower states, in our DFT code, 3 runs (73 atoms): 16 to 20 s each on one H200.", "DD-RSH-CAM single point, with a search for lower states, in our DFT code (72 atoms): 396 s on 8 vCPUs (AMD EPYC).", "DD-RSH-CAM relaxation, with a search for lower states, in our DFT code, 2 runs (72 to 73 atoms): 197 to 2,529 s each on 8 vCPUs (AMD EPYC, Intel Xeon).", "DD-RSH-CAM band edges of the host in our DFT code (6 atoms): 13 s on 16 vCPUs (AMD EPYC).", "DD-RSH-CAM relaxation of the host's own cell in our DFT code (6 atoms): 35 s on 8 vCPUs (AMD EPYC).", "DD-RSH-CAM band edges of the host in our DFT code (6 atoms): 32 s on 8 vCPUs (AMD EPYC).", "DD-RSH-CAM relaxation, with a search for lower states, in our DFT code, 3 runs (73 atoms): 25 to 33 s each on one H200.", "DD-RSH-CAM single point, with a search for lower states, in our DFT code (73 atoms): 31 s on one H200.", "HSE06 single point of a reference in our DFT code (1 atoms): 6 s on 8 vCPUs (AMD EPYC).", "r²SCAN single point, with a search for lower states, in our DFT code, 3 runs (72 to 73 atoms): 30 to 80 s each on 8 vCPUs (AMD EPYC).", "r²SCAN single point of a reference in our DFT code (1 atoms): 6 s on 8 vCPUs (Intel Xeon)."]}